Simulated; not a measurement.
{"formula": "HgS", "space_group": "P3_221", "property": "spin–orbit splittings at the band edges", "method": {"name": "r²SCAN with spin–orbit coupling", "program": "dft", "known_error": "In our tests on 11 semiconductors with no atom heavier than tellurium, r²SCAN's split-off energies were typically 5% under the measured ones (in Carrier and Wei, arXiv:cond-mat/0403409), while its gaps are usually too narrow, and its spin splittings have had only one test against measurement (Sakano et al., arXiv:1205.3005)."}, "notes": ["The bands, and so the gap, were made self-consistent with spin–orbit coupling, with no atom moved.", "Coordinates of k are in the reciprocal axes of the conventional cell.", "The remaining notes are on the crystal's structure and ground state.", "The gap in r²SCAN+rVV10 is typically 20 to 30% too narrow, by our tests."], "structure": {"cell": {"a": 4.161, "c": 9.533}, "sites": [["Hg", "3a", 0.277, 0, "2/3"], ["S", "3b", 0.5075, 0, "1/6"]], "relaxed_in": "r²SCAN+rVV10", "starting_structure": "a measured one from the Crystallography Open Database"}, "values": {"r²SCAN_gap_without_the_coupling_eV": 1.66, "r²SCAN_gap_with_the_coupling_eV": 1.64, "valence_top_at": "near k = (0.08, 0, 0.4)", "conduction_bottom_at": "near k = (0, 0, 0.01)", "valence_spin_splitting_meV": 54, "valence_spin_splitting_coefficient_α_eV_Å": 0.51, "conduction_spin_splitting_meV": 2, "conduction_spin_splitting_coefficient_α_eV_Å": 0.16}, "measured": ["The measured band gap is about 2.27 eV, an optical gap, at an unstated temperature, taken here to be of the form with space group P3_221 (quoted by Cardona et al., arXiv:0908.2634, 2009).", "A measured gap includes the effects of vibrations and of spin–orbit coupling, which usually narrow it, and an optical one is lower again by the exciton's binding. Where the gap is indirect, a value that isn't said to be direct or indirect may be the lowest direct gap.", "Measured: band gap 2.0 eV (α (cinnabar, hexagonal)).", "Measured: band gap 2.0 eV (hexagonal, 300 K).", "Measured: band gap 2.0 eV (red form)."], "ground_state": {"method": "r²SCAN+rVV10", "program": "dft", "energy_above_hull_meV_per_atom": 0, "magnetic_order": "none"}, "notes_on_the_results": {"notes": ["Without the coupling, neither edge is a threefold level that lies clear of the other bands, so no split-off energy is given.", "Spins at the valence edge: the band's two branches lie 54 meV apart. The edge lies 0.151 Å⁻¹ from A, where time reversal makes them meet, and 52 meV higher than the band there. Near A they part by 2αk, with a linear coefficient α of 0.51 eV Å in every direction. The spins keep mostly to one axis, along [0 0 1]. Their component along it makes up 91% of their squared length, with each direction of k weighted by its splitting squared. But the spin–orbit field that splits the branches keeps less to one axis than the spins do, since they follow it more fully along some axes than along others. The field's share, which is the largest α² over the sum of α² along α's three principal axes, is 34%, and counts as the overall share.", "Spins at the conduction edge: the band's two branches lie 2.2 meV apart. The edge lies 0.007 Å⁻¹ from Γ, where time reversal makes them meet, and under 1 meV lower than the band there. Near Γ they part by 2αk, with a linear coefficient α of 0.16 eV Å along [0 0 1] and 0.07 across it. The spins point towards the point or away from it, in a radial pattern. Their component along any one axis makes up at most 70% of their squared length, with each direction of k weighted by its splitting squared."]}, "run_times": {"this_property": ["r²SCAN single point, 2 runs (6 atoms): 4 s (72 k-points) and 8 s (300 k-points) on 4 vCPUs (Intel Xeon).", "r²SCAN single point with band energies, 3 runs (6 atoms, 72 k-points): from 7 s (bands at 12 k-points) to 16 s (bands at 69 k-points) on 4 vCPUs (Intel Xeon), summing to 32 s.", "r²SCAN+SOC single point with band energies (6 atoms, 72 k-points, with a search for the band edges): 47 s on 16 vCPUs (AMD EPYC).", "Together these used 15 vCPU-minutes."]}}